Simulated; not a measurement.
{"formula": "Y(SeO3)F", "space_group": "P2_1/c", "property": "spin–orbit splittings at the band edges", "method": {"name": "r²SCAN with spin–orbit coupling", "program": "dft", "known_error": "In our tests on 11 semiconductors with no atom heavier than tellurium, r²SCAN's split-off energies were typically 5% under the measured ones (in Carrier and Wei, arXiv:cond-mat/0403409), while its gaps are usually too narrow, and its spin splittings have had only one test against measurement (Sakano et al., arXiv:1205.3005)."}, "notes": ["The bands, and so the gap, were made self-consistent with spin–orbit coupling, with no atom moved.", "The crystal has an inversion, which with time reversal keeps every level twofold, so no band's spins are split.", "Coordinates of k are in the reciprocal axes of the conventional cell.", "The remaining notes are on the crystal's structure and ground state.", "The gap in r²SCAN is typically 20 to 30% too narrow, by our tests."], "structure": {"cell": {"a": 6.589, "b": 6.911, "c": 7.193, "beta": 98.97}, "sites": [["Y", "4e", 0.1407, 0.1399, 0.324], ["Se", "4e", 0.3522, 0.6181, 0.2893], ["O", "4e", 0.1761, 0.032, 0.6495], ["O", "4e", 0.1781, 0.6957, 0.7804], ["O", "4e", 0.488, 0.1848, 0.3602], ["F", "4e", 0.166, 0.1167, 0.0241]], "relaxed_in": "r²SCAN", "starting_structure": "a calculated one from the Materials Project"}, "values": {"r²SCAN_gap_without_the_coupling_eV": 4.84, "r²SCAN_gap_with_the_coupling_eV": 4.81, "valence_top_at": "near k = (0.29, 0, −0.17)", "conduction_bottom_at": "zone-boundary point k = (0, 0.5, 0.5)", "valence_spin_splitting_meV": 0, "valence_spin_splitting_coefficient_α_eV_Å": 0, "conduction_spin_splitting_meV": 0, "conduction_spin_splitting_coefficient_α_eV_Å": 0}, "ground_state": {"method": "r²SCAN", "program": "dft", "energy_above_hull_meV_per_atom": 3, "magnetic_order": "none"}, "notes_on_the_results": {"notes": ["Without the coupling, neither edge is a threefold level that lies clear of the other bands, so no split-off energy is given."]}, "run_times": {"this_property": ["r²SCAN+SOC single point with band energies (24 atoms, 36 k-points, with a search for the band edges over many further k-points): 25 s on 16 vCPUs (AMD EPYC)."]}}